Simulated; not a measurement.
{"material": "Fe(110) on O-ended PtCoO₂(0001) (delafossite structure)", "family": "metal films on metallic oxides", "design": {"metal": "Fe(110)", "substrate": "PtCoO2(0001):O"}, "interface": "Fe(110) on O-ended PtCoO₂(0001) (delafossite structure)", "metal_structure": "bcc", "model": "A clean film on a clean face, at 0 K. It is strained to a common cell with at least six of its atoms to a layer, and never to a smaller one or a multiple of that, even where the two lattices match, so it usually meets the face at many different sites. The work of adhesion is the work to part them, or twice the metal's surface energy if that is less. The contact angle follows from it by the Young–Dupré equation.", "method": "r²SCAN+rVV10 with PAW at 450 eV, in the DFT code. The learned potential PET-MAD searched for the face's reconstruction and the film's placing, and DFT relaxed the lowest that it found, with the ceramic's lower half held and the film's outer layers rigid. There is no dipole correction. Each material's crystal and surface energy, and an insulator's band edges, were calculated once beforehand, and aren't among this design's timed runs.", "check_against_measurements": {"summary": "No measurement of wetting was found for these crystals, so the values are unchecked. On insulating oxides and halides, the same method's changes were 0.73 J/m² off, against 0.84 for predicting none.", "properties": {}}, "warnings": ["This face's ending names its highest atoms, or an ionic crystal's highest cation, which needn't make up its whole outer plane.", "PET-MAD has no spin and distorts iron films, so this placing is little better than random. A defect left in the film can lower the work by about 0.25 J/m².", "The pair was screened for reactions by a potential with no spin, which can miss this metal's."], "caution": "Some of these results are doubtful; see the notes after them.", "work_of_adhesion_J_per_m2": 4.13, "work_to_part_J_per_m2": 4.13, "work_to_part_before_sides_relax_J_per_m2": 4.72, "work_to_part_by_PET_MAD_J_per_m2": 3.66, "given_back_as_sides_relax_J_per_m2": {"film": 0.04, "ceramic": 0.55}, "contact_angle_degrees": 63, "metal_surface_energy_J_per_m2": 2.84, "ceramic_surface_energy_mean_of_both_faces_J_per_m2": 2.87, "first_layer_above_highest_ceramic_atom_angstrom": 1.76, "first_layer_to_nearest_ceramic_atom": {"Fe–Pt": {"least_angstrom": 5.76, "mean_angstrom": 5.89, "film_atoms": 6, "film_atoms_near_the_least": 6, "near_means_within_angstrom": 0.35}, "Fe–O": {"least_angstrom": 1.95, "mean_angstrom": 2.03, "film_atoms": 6, "film_atoms_near_the_least": 6, "near_means_within_angstrom": 0.35}, "Fe–Co": {"least_angstrom": 2.77, "mean_angstrom": 3.03, "film_atoms": 6, "film_atoms_near_the_least": 4, "near_means_within_angstrom": 0.35}}, "in_the_top_angstrom_of_a_cell_of_the_bare_face": "1 O and 1 Co", "area_angstrom2": 34.2, "film_principal_strains": [0.0051, -0.0152], "angle_as_laid_between_film_shortest_in_plane_bond_and_face_shortest_repeat_degrees": 19.1, "k_mesh": [6, 4, 1], "crystals": ["PtCoO₂ is indexed in R-3m, with a = 2.811 Å, c = 17.763 Å, as DFT relaxed it. It started from the Materials Project's entry mp-19210, which PET-MAD relaxed first."], "structure_relaxed_by_PET_MAD": {"cell_angstrom": [[0.0, 4.869, 0.0], [-7.028, 2.435, 0.0], [0.0, 0.0, 28.405]], "elements": ["Pt", "Pt", "Pt", "Pt", "Pt", "O", "O", "O", "O", "O", "Co", "Co", "Co", "Co", "Co", "O", "O", "O", "O", "O", "Pt", "Pt", "Pt", "Pt", "Pt", "O", "O", "O", "O", "O", "Co", "Co", "Co", "Co", "Co", "O", "O", "O", "O", "O", "Fe", "Fe", "Fe", "Fe", "Fe", "Fe", "Fe", "Fe", "Fe", "Fe", "Fe", "Fe", "Fe", "Fe", "Fe", "Fe", "Fe", "Fe", "Fe", "Fe", "Fe", "Fe", "Fe", "Fe"], "positions_angstrom": [[-2.809, 3.24, 5.5], [-4.215, 5.674, 5.5], [-5.621, 3.24, 5.5], [-7.026, 5.674, 5.5], [-1.404, 0.805, 5.5], [-2.811, 3.247, 7.541], [-4.216, 5.682, 7.541], [-5.622, 3.247, 7.541], [-7.028, 5.682, 7.541], [-1.405, 0.812, 7.541], [-4.216, 2.435, 8.509], [-5.622, 4.87, 8.509], [-7.028, 2.435, 8.509], [-1.405, 2.435, 8.509], [-2.811, 4.87, 8.509], [-4.217, 4.058, 9.483], [-5.623, 6.492, 9.483], [0.0, 1.623, 9.483], [-1.406, 4.058, 9.483], [-2.811, 1.623, 9.483], [-4.223, 4.043, 11.477], [-5.634, 6.48, 11.482], [-0.011, 1.616, 11.488], [-1.411, 4.056, 11.49], [-2.814, 1.614, 11.485], [-4.227, 4.032, 13.469], [-5.65, 6.471, 13.477], [-7.053, 4.042, 13.499], [-1.417, 4.059, 13.502], [-2.812, 1.608, 13.492], [-2.828, 3.227, 14.451], [-4.24, 5.664, 14.431], [-5.628, 3.224, 14.435], [-7.047, 5.664, 14.459], [-1.431, 0.799, 14.464], [-4.207, 2.421, 15.458], [-5.638, 4.827, 15.406], [-6.974, 2.414, 15.546], [-1.41, 2.484, 15.556], [-2.875, 4.851, 15.427], [-10.933, 9.88, 17.357], [-10.346, 7.436, 17.212], [-8.008, 8.308, 17.089], [-8.488, 5.729, 17.405], [-13.262, 9.293, 17.355], [-12.734, 11.75, 17.203], [-12.286, 10.467, 19.094], [-11.896, 8.049, 18.955], [-9.52, 8.756, 18.934], [-9.935, 6.324, 19.091], [-7.607, 7.156, 19.083], [-7.216, 4.662, 18.996], [-10.602, 10.082, 20.886], [-10.602, 7.647, 20.886], [-8.259, 8.458, 20.886], [-8.259, 6.024, 20.886], [-12.945, 9.27, 20.886], [-12.945, 11.705, 20.886], [-11.773, 10.893, 22.905], [-11.773, 8.458, 22.905], [-9.43, 9.27, 22.905], [-9.43, 6.835, 22.905], [-7.088, 7.647, 22.905], [-7.088, 5.212, 22.905]]}, "structure_relaxed_by_DFT": {"cell_angstrom": [[0.0, 4.869, 0.0], [-7.028, 2.435, 0.0], [0.0, 0.0, 28.405]], "elements": ["Pt", "Pt", "Pt", "Pt", "Pt", "O", "O", "O", "O", "O", "Co", "Co", "Co", "Co", "Co", "O", "O", "O", "O", "O", "Pt", "Pt", "Pt", "Pt", "Pt", "O", "O", "O", "O", "O", "Co", "Co", "Co", "Co", "Co", "O", "O", "O", "O", "O", "Fe", "Fe", "Fe", "Fe", "Fe", "Fe", "Fe", "Fe", "Fe", "Fe", "Fe", "Fe", "Fe", "Fe", "Fe", "Fe", "Fe", "Fe", "Fe", "Fe", "Fe", "Fe", "Fe", "Fe"], "positions_angstrom": [[-2.809, 3.24, 5.5], [-4.215, 5.674, 5.5], [-5.621, 3.24, 5.5], [-7.026, 5.674, 5.5], [-1.404, 0.805, 5.5], [-2.811, 3.247, 7.541], [-4.216, 5.682, 7.541], [-5.622, 3.247, 7.541], [-7.028, 5.682, 7.541], [-1.405, 0.812, 7.541], [-4.216, 2.435, 8.509], [-5.622, 4.87, 8.509], [-7.028, 2.435, 8.509], [-1.405, 2.435, 8.509], [-2.811, 4.87, 8.509], [-4.217, 4.058, 9.483], [-5.623, 6.492, 9.483], [0.0, 1.623, 9.483], [-1.406, 4.058, 9.483], [-2.811, 1.623, 9.483], [-4.226, 4.041, 11.469], [-5.631, 6.481, 11.47], [-0.006, 1.613, 11.47], [-1.415, 4.048, 11.47], [-2.817, 1.611, 11.469], [-4.224, 4.04, 13.47], [-5.633, 6.483, 13.472], [-7.034, 4.048, 13.473], [-1.414, 4.048, 13.474], [-2.814, 1.61, 13.469], [-2.821, 3.23, 14.43], [-4.225, 5.668, 14.422], [-5.629, 3.236, 14.43], [-7.034, 5.666, 14.43], [-1.414, 0.8, 14.419], [-4.226, 2.406, 15.442], [-5.636, 4.861, 15.456], [-7.028, 2.418, 15.499], [-1.403, 2.432, 15.478], [-2.821, 4.863, 15.452], [-10.72, 9.884, 17.309], [-10.599, 7.451, 17.264], [-8.281, 8.272, 17.177], [-8.351, 5.777, 17.26], [-13.056, 9.162, 17.207], [-12.942, 11.615, 17.335], [-11.835, 10.727, 19.315], [-11.82, 8.297, 19.282], [-9.468, 9.081, 19.285], [-9.488, 6.648, 19.289], [-7.155, 7.477, 19.267], [-7.136, 5.042, 19.301], [-10.664, 9.891, 21.32], [-10.664, 7.457, 21.32], [-8.321, 8.268, 21.32], [-8.321, 5.833, 21.32], [-13.007, 9.08, 21.32], [-13.007, 11.514, 21.32], [-11.835, 10.703, 23.339], [-11.835, 8.268, 23.339], [-9.492, 9.08, 23.339], [-9.492, 6.645, 23.339], [-7.15, 7.457, 23.339], [-7.15, 5.022, 23.339]]}, "notes_on_the_results": {"known_limit": "There is no Hubbard U, and no spin unless the metal is a magnet, so the oxide's metal ions at the cut face may be poorly described. ", "warnings": ["Some of the ceramic's atoms have moments in the joined cell, so its bare slab was relaxed with spin too, from those moments. That lowered it by 0.44 J/m², with moments that ended at up to 0.51 μB. The work to part allows for this, though only roughly, since the two cells' moments needn't be arranged alike. The ceramic's surface energy doesn't."]}, "run_times": ["search of a film's placings with PET-MAD (64 atoms): 85 s on 16 vCPUs (AMD EPYC).", "r²SCAN+rVV10 relaxation of a slab, 7 runs (24 to 64 atoms): 50 to 1,885 s each on 16 vCPUs (AMD EPYC)."]}